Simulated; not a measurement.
{"subject": "Segregation of Al in place of Ir to the coincidence interface of IrAl(110) with O-terminated α-quartz SiO2(0001)", "series": ["Guests in place of Ir at the coincidence interface of IrAl(110) with O-terminated α-quartz SiO2(0001), in which the guest changes", "Al in place of Ir at the interfaces of IrAl (CsCl type), in which the other material or the faces that meet changes"], "method": "Plane-wave PAW r²SCAN, at a cutoff of 570 eV, with no spin–orbit coupling, zero-point energy or entropy. The periodic cell has 228 sites and one guest for every 1.27 nm² of the interface, 8.5 Å from its images. Its size is fixed, and its second interface, whose atoms are held, is 12.9 Å away across the IrAl. The learned potential PET-MAD proposed forms at the interface from 61 starts. r²SCAN relaxed 4 of those forms, mostly the likeliest to be lowest. The perfect crystal, in a cell of 128 sites, was searched likewise. A guest beside a vacancy wasn't tried, and a large one may lie lower there. Nor was it tried on the sites of the SiO2 or inside that, where it may lie lower. Relaxations ran to 0.015 eV/Å, looser than the program's default, on 3 k-points with a Gaussian smearing of 0.25 eV. Each energy is a single point on 19 k-points, at a smearing of 0.15 eV, with a search for lower electronic states, extrapolated to no smearing. In those the program solves a few k-points and interpolates to the rest, which isn't its default, and the search's trials take a coarser mesh. The other cells' meshes are about as dense. The other methods are such single points on r²SCAN's lowest structures, scaled to their own volume of IrAl: PBEsol (510 eV, lengths × 0.9984) and RPBE (510 eV, lengths × 1.0128). Neighbours are an element's atoms up to 1.25 times as far as its nearest. A segregation energy is a form's energy less that of the guest's lowest form in the perfect crystal, so a negative one means that the interface binds it. Whether the guest would dissolve or precipitate isn't tested.", "known_errors": "In our tests on 6 cases at interfaces, twice the area moved the lowest segregation energy by 0.04 eV on average (8% of the mean size, and at most 0.11 eV), and the change in the work of separation by 0.07 eV on average (8% of the mean size, and at most 0.18 eV). Harder searches on other potentials found a form over 0.05 eV lower, in the bulk or at the interface, in none of 20 random cases, and on the faces in 4 of 20. None of those tests had a compound wire or SiO2. Perfect IrAl is barely stable against vacancies, and in r²SCAN slightly unstable. ", "lab_check": "Too few measurements could be compared to pass or fail our segregation energies at interfaces. Against the only one, a loosely measured enthalpy at Al's interface with Al₂O₃, r²SCAN bound the guest too weakly, by 57% of the measured size.", "clean_interface": {"method": "r²SCAN", "surface_cells_of_wire_and_partner": [10, 6], "angle_between_their_shortest_lattice_vectors_deg": 0.0, "wire_strain_percent": 0, "partner_principal_strains_percent": [1.4, -0.6], "wire_thickness_A": 12.9, "partner_thickness_A": 11.5, "wire_atoms_in_a_full_layer": 20, "wire_atoms_added_at_the_interface": 6, "wires_outer_layers": [{"atoms": 6, "spacing_from_the_partners_first_layer_A": 0.51}, {"atoms": 20, "spacing_from_the_partners_first_layer_A": 2.4}], "pairs_across_the_interface": {"Al-O": {"shortest_A": 1.7, "within_2.24_A": {"pairs_per_nm2": 14.2, "mean_A": 1.84}}, "Al-Si": {"shortest_A": 3.0}, "Ir-O": {"shortest_A": 3.05}, "Ir-Si": {"shortest_A": 4.02}}, "work_of_separation_J_m2": 6.38, "parted_face": "The faces keep the interface's own arrangement or number of atoms, so they aren't both perfect.", "work_of_adhesion_against_a_perfect_face_J_m2": 5.23, "work_of_parting_one_layer_within_the_wire_J_m2": 3.75, "bonds_that_the_partners_bare_face_formed_A": {"O-O": [1.61, 1.61, 1.61, 1.61, 1.62, 1.62]}, "partner": "Every layer of it has distorted, by 0.19 to 1.0 Å.", "found_by": "learned potentials' searches over translations and the number of the wire's formula units, with the lowest forms relaxed in r²SCAN. The orientation and termination were chosen, and the interface was kept sharp.", "antisites": "The clean interface already has Ir on sites of the crystal's Al (1.3 to 1.4 Å from the plane). Sites here are named by their atoms in the clean cell. So a guest or vacancy in such an atom's place is really on the other sublattice, and its binding includes that antisite's removal, while the other element in its place restores the crystal's order."}, "doubts": ["Some of these results are doubtful; see the notes after them."], "in_the_perfect_crystal": [{"form": "in place of Ir", "r²SCAN": {"site_without_the_guest": {"neighbours": "8 Al at a mean 2.59 Å and 6 Ir at a mean 2.99 Å", "Voronoi_volume_A3": 13.4}, "guest_to_neighbours_A": {"Al": [2.64, 2.64, 2.64, 2.64, 2.64, 2.64, 2.64, 2.64], "Ir": [2.94, 2.94, 2.94, 2.94, 2.94, 2.94]}, "guest_Voronoi_volume_A3": 13.8, "largest_move_of_the_host_A": 0.05, "guest_Bader_charge_e": 1.59}}], "at_the_interface": [{"form": "in place of Ir, 1.4 Å from the plane (the roomiest site)", "such_places_per_nm2": 0.79, "r²SCAN": {"site_without_the_guest": {"neighbours": "6 Ir at a mean 2.70 Å, 5 Al at a mean 2.92 Å and 4 O at a mean 3.81 Å", "Voronoi_volume_A3": 17.8}, "guest_to_neighbours_A": {"Ir": [2.57, 2.58, 2.62, 2.63, 2.63, 2.67], "Al": [2.95, 2.98, 2.98, 3.02, 3.02]}, "guest_Voronoi_volume_A3": 17.8, "largest_move_of_the_host_A": 0.2, "guest_Bader_charge_e": 2.05, "segregation_energy_eV": -5.19}}, {"form": "in place of Ir, 1.3 Å from the plane", "such_places_per_nm2": 0.79, "r²SCAN": {"site_without_the_guest": {"neighbours": "2 Al at a mean 2.51 Å, 7 Ir at a mean 2.73 Å and 2 O at a mean 3.41 Å", "Voronoi_volume_A3": 15.0}, "guest_to_neighbours_A": {"Ir": [2.6, 2.61, 2.64, 2.67, 2.7, 2.78, 2.82], "Al": [3.02, 3.03, 3.12, 3.29], "O": [3.05]}, "guest_Voronoi_volume_A3": 17.5, "largest_move_of_the_host_A": 2.14, "guest_Bader_charge_e": 2.04, "segregation_energy_eV": -4.8}}, {"form": "in place of Ir, 1.3 Å from the plane", "such_places_per_nm2": 0.79, "r²SCAN": {"site_without_the_guest": {"neighbours": "7 Ir at a mean 2.74 Å, 5 Al at a mean 3.06 Å and 3 O at a mean 3.69 Å", "Voronoi_volume_A3": 17.7}, "guest_to_neighbours_A": {"Ir": [2.6, 2.6, 2.6, 2.65, 2.7, 2.72, 2.96], "Al": [2.96, 3.01, 3.04, 3.2, 3.41]}, "guest_Voronoi_volume_A3": 17.8, "largest_move_of_the_host_A": 0.2, "guest_Bader_charge_e": 2.06, "segregation_energy_eV": -4.67}}, {"form": "off its site, on the plane, with one Ir site (the tightest) left empty 2.2 Å away", "such_places_per_nm2": 0.79, "r²SCAN": {"site_without_the_guest": {"neighbours": "6 Al at a mean 2.53 Å, 5 Ir at a mean 2.91 Å and 3 O at a mean 3.62 Å", "Voronoi_volume_A3": 14.4}, "guest_off_that_site_A": 2.19, "guest_to_neighbours_A": {"O": [1.94, 1.97], "Al": [2.44, 2.71], "Ir": [2.52, 2.64], "Si": [2.62]}, "guest_Voronoi_volume_A3": 15.7, "largest_move_of_the_host_A": 0.88, "guest_Bader_charge_e": 2.14, "segregation_energy_eV": -1.97}}], "lowest_form": {"segregation_energy_eV": {"r²SCAN": -5.19, "PBEsol": -4.9, "RPBE": -4.69}, "agreement": "The methods agree on the sign. In r²SCAN, PBEsol and RPBE the interface binds the guest. They span 0.50 eV, or 10% of the largest."}, "cohesion": {"method": "The cell is parted between its two materials by 13 Å of vacuum, with a dipole correction, and relaxed. The change in the work of separation is the guest's energy on the faces less that in its lowest form at the interface (Rice and Wang's measure), so a positive one strengthens it and a negative one embrittles it. This is ideal brittle parting, with no plasticity, and it matters only as far as the guest gathers there. r²SCAN relaxed 2 of the potential's forms on the faces. The two materials stay joined at the cell's second interface.", "lab_check": "This sort missed its lab check, of the sign of a guest's effect on adhesion. With the guest in the lowest form that counted on either face, r²SCAN (in some cases r²SCAN+rVV10) had the right sign in 12 of 13 cases where it lowers a measured adhesion, and in 6 of 11 where it raises one (3 of 11 before we found values on oxides' faces unsound, and stopped counting them). With the guest kept on the wire's face those were 9 of 13 and 9 of 11. Most of the measurements are loose, and a bare face can be far more reactive than a real one.", "doubts": ["The bare oxygen-rich face is far more reactive than a real one, and the lowest way of pairing its oxygens wasn't searched for.", "Some of these results are doubtful; see the notes after them."], "with_the_guest_on_the_face_of_the_wire": {"form": "in place of Ir, 2.1 Å beneath the outermost plane of the face of IrAl, though open to the vacuum", "r²SCAN": {"site_without_the_guest": {"neighbours": "3 Al at a mean 2.66 Å and 6 Ir at a mean 2.74 Å"}, "guest_to_neighbours_A": {"Ir": [2.54, 2.56, 2.63, 2.64, 2.67, 2.67], "Al": [2.83, 2.91, 2.97, 3.01, 3.08]}, "largest_move_of_the_host_A": 0.38, "guest_Bader_charge_e": 2.11, "change_in_work_function_eV": -0.05, "segregation_energy_eV": -4.45}, "change_in_work_of_separation_eV_per_guest": {"r²SCAN": 0.74, "PBEsol": 0.7, "RPBE": 0.7}, "at_this_coverage": {"r²SCAN": {"J_m2": 0.09, "percent_of_the_clean_work": 1.5}}, "agreement": "The methods agree on the sign. In r²SCAN, PBEsol and RPBE it raises the work of this parting, which may not be the easiest. They span 0.04 eV, or 5% of the largest."}, "with_the_guest_on_the_face_of_the_other_material": "No value is given. That parting may be the easier one.", "notes_on_the_results": {"doubts": ["The clean IrAl parts more easily within itself, so this isn't where the joint would break, and its own atoms may also gain by staying on the other face.", "So its faces are metastable, and the value of a guest that disturbs them is unsure by up to about 1.8 eV."]}}, "structure": {"about": "The lowest form at the interface, relaxed in r²SCAN, in Å, from the guest outwards. The interface is normal to z.", "cell": [[0.0, 8.467, 0.0], [-14.968, 0.0, 0.0], [-0.551, -0.964, 24.381]], "atoms": "Al 0.00 0.00 0.00; Ir -1.55 2.05 -0.14; Ir 1.52 2.08 -0.10; Ir -1.51 -2.14 0.04; Ir -1.49 -0.06 -2.16; Ir 1.49 -2.16 -0.16; Ir 1.49 -0.05 -2.21; Al -2.86 -0.02 0.72; Al 0.36 -2.21 1.97; Al -0.01 2.08 -2.14; Al -0.05 -2.18 -2.09; Al 2.98 -0.20 0.50; O 1.01 -1.36 3.31; O 2.86 0.32 2.35; O -2.82 0.65 2.48; Al -0.07 4.05 0.50; Al 2.96 2.06 -2.15; Al -3.02 2.06 -2.13; Al -3.00 -2.15 -2.08; Al -0.01 -0.06 -4.24; Al 3.18 2.05 1.92; Si 2.07 -0.23 3.71; Al 2.99 -2.17 -2.19; Al -2.77 2.58 2.22; O 0.16 -3.96 2.37; O 1.31 1.04 4.34; O -1.53 2.79 3.42; Ir 4.45 2.05 -0.16; Ir -4.53 1.87 -0.02; Ir -4.51 -1.99 -0.07; Si -3.08 -0.25 3.85; Ir 1.48 4.19 -2.21; Ir -1.51 2.04 -4.27; Ir -1.52 4.21 -2.17; Ir 4.46 -0.06 -2.24; Ir 1.48 2.05 -4.30; Ir 4.50 -2.16 -0.13; Ir -4.50 -0.05 -2.17; Ir -1.50 -2.17 -4.27; Ir 1.48 -2.18 -4.30; O -1.80 -0.68 4.77; Al 2.97 4.23 -0.03; Al -3.02 -0.06 -4.21; Al -3.74 -2.90 2.17; Al 2.98 -0.06 -4.28; Ir -3.15 4.15 0.24; O -3.76 -1.61 3.34; Si -0.51 3.95 3.79; O -1.24 -3.20 4.38; O 3.20 -0.72 4.75; O 3.75 2.94 3.26; Al 5.93 -0.02 -0.05; Al -0.02 4.17 -4.24; O 0.64 3.49 4.84; Si -1.31 -2.04 5.51; Si 1.18 2.12 5.53; O -3.96 0.79 4.74; Al -6.21 -0.18 0.65; O 0.13 -1.82 6.19; O -3.93 4.06 3.16; Ir 4.48 4.18 -2.21; Ir 4.47 2.05 -4.30; Ir -1.51 -0.06 -6.36; Ir -4.50 4.20 -2.22; Ir -4.50 2.05 -4.29; Ir 1.49 -0.08 -6.38; Ir -4.49 -2.18 -4.28; Ir 4.48 -2.19 -4.31; O 4.08 -3.09 4.20; Al -2.99 4.17 -4.23; Al 5.99 -2.21 1.88; Al 2.98 4.17 -4.26; Al -5.97 2.05 -2.14; Al 5.97 2.07 -2.19; Al -5.98 -2.16 -2.15; Al 5.99 -2.19 -2.13; Al 0.00 2.06 -6.41; Al -0.02 -2.18 -6.42; O 0.15 1.60 6.67; Al -6.27 2.17 1.94; Si 3.77 -2.07 5.42; O -6.55 0.37 2.43; O 2.63 2.36 6.21; Ir -5.83 4.18 0.25; O -2.43 2.06 6.49; Al 6.02 3.99 0.49; O 6.41 -1.24 3.20; Si 4.83 4.05 3.67; Al -5.98 -0.07 -4.23; Al 5.97 -0.07 -4.25; O 5.73 -3.95 2.35; Al 2.97 2.05 -6.42; Al -3.01 2.06 -6.41; Si -3.93 1.84 5.96; Al -2.99 -2.17 -6.38; Al 2.99 -2.18 -6.42; O 2.64 -2.67 6.42; O -2.34 -2.53 6.67; O -6.20 2.83 3.52; Si 1.26 -2.38 7.21; Si -5.19 3.85 4.20; Ir -1.50 4.16 -6.36; Ir -7.48 2.03 -0.18; Ir 7.46 -0.07 -2.19; Ir -4.49 -0.06 -6.34; Ir 1.48 4.17 -6.39; Ir 4.47 -0.06 -6.39; Ir 7.48 -2.23 -0.11; Si -1.21 1.80 7.51; O -4.52 3.28 5.54; O 6.60 1.12 4.24; O -5.97 -3.24 4.51; O -6.60 -0.70 4.88; O -4.83 -1.82 6.42; O 5.12 -1.80 6.26; Si 3.78 1.80 7.20; O 5.86 3.56 4.81; Si -7.52 -0.13 3.69; O 5.18 1.60 6.42; Al 5.99 4.17 -4.24; Al -0.03 -0.06 -8.45; Al -6.01 4.17 -4.24; O -1.54 0.47 8.36; O 3.38 0.36 7.81; O 1.45 -1.28 8.37; Si -6.20 -2.07 5.61; Si 6.34 2.16 5.45; Si -3.73 -2.32 7.47; O -4.92 1.31 7.12; O 0.81 -3.78 7.88; Ir 4.48 4.15 -6.38; Ir -4.50 4.17 -6.35; Ir -1.52 2.08 -8.46; Ir 1.51 2.04 -8.48; Ir 7.48 2.04 -4.29; Ir 7.50 4.17 -2.19; Ir -1.49 -2.20 -8.47; Ir 7.47 -2.18 -4.29; Ir 1.49 -2.20 -8.50; Al -5.99 2.05 -6.39; Al 5.98 2.05 -6.41; Al 5.96 -2.18 -6.41; Al -2.99 -0.08 -8.51; Al -6.00 -2.18 -6.39; Al 2.98 -0.09 -8.58; O -1.10 3.05 8.52; Si 2.44 -0.19 9.02; O -3.58 -1.19 8.60; Al 0.01 4.13 -8.57; O 3.95 2.83 8.43; Si -2.64 -0.15 9.38; Ir -4.49 -2.16 -8.42; Ir 7.47 -0.07 -6.36; Ir -4.50 2.04 -8.47; Ir 4.47 2.03 -8.51; Ir 4.47 -2.19 -8.48; O 1.64 1.05 9.64; Si 6.17 -2.36 7.34; Al -3.02 4.18 -8.43; O -7.27 2.38 6.31; O -4.23 -3.68 8.21; Al 3.01 4.16 -8.52; Si -6.38 1.85 7.55; Si -0.05 -4.34 9.12; O -7.34 -2.51 6.67; O -0.85 -3.11 9.78; Al -6.00 -0.06 -8.44; Al 5.99 -0.09 -8.49; O 5.73 -3.82 7.89; Ir 1.33 0.13 -10.46; Ir -1.44 0.13 -10.45; Ir 7.47 4.17 -6.35; O -3.62 0.99 9.99; O 6.22 -1.38 8.63; O 3.30 -0.86 10.20; O -1.91 -0.89 10.60; O 0.88 3.43 10.23; Al 0.01 -2.31 -10.63; O -7.12 0.60 8.21; O 3.86 -3.33 9.69; O -6.20 3.05 8.61; Si 1.04 1.94 10.84; Al -5.99 4.15 -8.46; Si 4.82 -4.44 9.06; Al 5.99 4.17 -8.48; Al -3.09 2.04 -10.70; Ir -4.56 0.05 -10.44; Al 3.02 1.96 -10.82; O -0.34 1.31 11.32; Si -1.48 -2.37 11.06; Ir -1.64 4.32 -10.45; Ir 1.60 4.23 -10.52; Ir 7.47 2.05 -8.45; Ir 4.59 -0.01 -10.51; Al 2.93 -2.08 -10.89; Ir 7.47 -2.19 -8.46; Si -5.23 -4.33 9.29; Al -0.38 2.23 -11.43; Si 3.52 -2.30 10.89; Si 7.02 -0.17 9.34; O 6.01 0.83 10.07; O -4.34 3.43 10.45; Si -3.90 2.07 11.13; Al -3.26 -1.99 -11.40; O 0.09 -1.23 -12.05; Ir -4.46 4.41 -10.42; O -6.19 -3.22 9.98; Ir 4.60 4.40 -10.47; O 5.76 3.45 10.25; O 2.27 -2.80 11.75; Al -6.02 -2.15 -10.58; Al 5.94 2.09 -10.67; O -2.71 -3.20 11.65; O 1.99 2.03 12.17; O -6.90 -0.74 10.44; O -2.10 2.98 -12.15; Si 5.96 2.09 11.09; Ir 7.56 0.16 -10.45; Al -6.05 2.20 -11.24; Al 6.22 -2.10 -11.23; Si -6.42 -2.11 11.12; O 4.77 -2.12 11.93; O -5.06 -1.96 12.00; O -4.47 2.58 -12.12; O 4.78 1.84 12.17; Ir 7.51 4.27 -10.44; O -6.98 -1.61 -12.12; O -7.63 2.18 11.97"}, "notes_on_the_results": {"doubts": ["In r²SCAN, at the interface, the cell without the guest is magnetic, which may be an artefact."]}, "run_times": ["relaxations with the learned potential PET-MAD, which propose the guest's sites, 3 runs (128 to 228 atoms): 51 to 816 s each on 16 vCPUs (AMD EPYC).", "r²SCAN relaxation, 2 runs (128 atoms): 139 to 151 s each on 8 vCPUs (AMD EPYC).", "r²SCAN single point, with a search for lower electronic states, in the DFT code (128 atoms): 34 s on one H200.", "r²SCAN single point, with a search for lower electronic states, in the DFT code, 4 runs (128 to 228 atoms): 35 to 280 s each on one H100.", "PBEsol stresses of the perfect crystal, for its lattice, in the DFT code (2 atoms): 8 s on 16 vCPUs (AMD EPYC).", "PBEsol single point, with a search for lower electronic states, in the DFT code, 2 runs (128 atoms): 115 to 143 s each on 16 vCPUs (AMD EPYC).", "RPBE stresses of the perfect crystal, for its lattice, in the DFT code (2 atoms): 8 s on 16 vCPUs (AMD EPYC).", "RPBE single point, with a search for lower electronic states, in the DFT code (128 atoms): 106 s on 16 vCPUs (AMD EPYC).", "RPBE single point, with a search for lower electronic states, in the DFT code (128 atoms): 27 s on one H200.", "r²SCAN relaxation, 2 runs (228 atoms): 25 to 26 s each on one H100.", "r²SCAN relaxation, 10 runs (228 atoms): 314 to 1,262 s each on 16 vCPUs (AMD EPYC, AMD EPYC 9755, Intel Xeon).", "r²SCAN single point, with a search for lower electronic states, in the DFT code, 4 runs (228 atoms): 564 to 1,601 s each on 32 vCPUs (AMD EPYC, Intel Xeon).", "PBEsol single point, with a search for lower electronic states, in the DFT code (228 atoms): 441 s on 32 vCPUs (AMD EPYC).", "PBEsol single point, with a search for lower electronic states, in the DFT code, 3 runs (228 atoms): 33 to 49 s each on one H100.", "RPBE single point, with a search for lower electronic states, in the DFT code (228 atoms): 416 s on 32 vCPUs (AMD EPYC).", "RPBE single point, with a search for lower electronic states, in the DFT code, 3 runs (228 atoms): 39 to 60 s each on one H100."]}